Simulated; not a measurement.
{"formula": "Cu3PSe4", "space_group": "Pmn2_1", "property": "point defect", "of": {"defect": "Se vacancy", "site": ["Se", "4b", 0.2427, 0.6639, 0.6168]}, "method": {"name": "r²SCAN supercell at one k-point, searched from several starting structures in PBEsol, corrected for its size, and set against HSE06's band edges", "program": "VASP 6.6.1, with our DFT code for the band edges and the permittivity, and pydefect 0.10.1 for the correction", "known_error": "Seven anion vacancies' levels were 0.6 eV from measured ones on average; formation energies were 0.5 eV off for Schottky and Frenkel pairs, nearly all in halides, and a like calculation of neutral oxygen vacancies was 0.8 eV off."}, "notes": ["The remaining notes are on the crystal's structure and ground state.", "r²SCAN puts Cu's and Ag's filled d levels too high, so such a compound's gap is typically 0.6 to 1.1 eV too narrow, and can close."], "caution": "Some of these results are doubtful; see the notes after them.", "structure": {"cell": {"a": 7.675, "b": 6.668, "c": 6.377}, "sites": [["Cu", "2a", 0, 0.1539, 0], ["Cu", "4b", 0.2465, 0.3242, 0.4897], ["P", "2a", 0, 0.8275, 0.4989], ["Se", "2a", 0, 0.1453, 0.623], ["Se", "2a", 0, 0.8214, 0.1423], ["Se", "4b", 0.2427, 0.6639, 0.6168]], "relaxed_in": "r²SCAN", "starting_structure": "a measured one from the Crystallography Open Database"}, "values": {"host_band_gap_eV": 1.06, "stable_charges": [0], "further_charges_may_be_stable": true, "transition_levels": [], "formation_energy_with_fermi_level_at_valence_band_top_eV": {"0": 1.23}, "formation_energy_with_fermi_level_in_mid_gap_eV": 1.23, "growth_for_these_energies": {"favours_the_defect": "most", "chemical_potentials_from_elements_at_0_K_eV": {"Se": -0.25}, "in_equilibrium_with": ["solid CuSe from our own calculations", "solid CuP₂ from the Materials Project"]}, "opposite_growth": {"chemical_potentials_from_elements_at_0_K_eV": {"Se": 0.0}, "in_equilibrium_with": ["elemental Se"], "adds_to_formation_energy_eV": 0.25}}, "ground_state": {"method": "r²SCAN", "program": "our DFT code", "energy_above_hull_meV_per_atom": 0, "magnetic_order": "none"}, "notes_on_the_results": {"notes": ["Charges from +2 to 0 were calculated, in a supercell of 64 atoms whose images lie 12.0 Å apart. There, at one mean-value k-point, away from Γ, VASP relaxed eight defect structures with PBEsol, and then, with r²SCAN, the best at each charge that the defect held. A relaxation stops, often at its first step in the second functional, once it is predicted to gain under 4 meV more in the first or 8 meV in the second, and that gain is counted. One that runs out of steps may have up to 50 meV left. The size correction (after Kumagai and Oba) uses a static permittivity of 12.3 to 13.1 by axis, from our DFT code's perturbation theory with r²SCAN. That functional gives this crystal a direct gap of only 0.34 eV, so the permittivity is a rough one, from a coarse k-mesh that avoids the points of high symmetry. Of three sites it is on the one that is lowest at a charge of +2, by 0.07 and 0.31 eV in PBEsol. Its other charges were started only there, and on another site its levels may differ.", "Aligned by the mean electrostatic potential, HSE06's valence-band top lies 0.53 eV below r²SCAN's, and its conduction-band bottom 0.20 eV above r²SCAN's, whose gap is 0.34 eV with the supercell's settings. Unless it is said below, a deep level stays put while those edges move, so its depth changes by that edge's shift.", "The defect is neutral at every Fermi level, with no level in the gap.", "At a charge of 0, its nearest P (at first 2.29 Å away) moves about 0.3 Å inwards, and its 3 nearest Cu (at first 2.38 to 2.44 Å away) move about 0.7 Å outwards.", "No run was made at a negative charge, since the search stops where PBEsol shows no level of the defect's own for more electrons, so such a state isn't ruled out."]}, "run_times": {"this_property": ["Our DFT code, r²SCAN single point (16 atoms, 36 k-points): 10 s on 4 vCPUs (AMD EPYC).", "Our DFT code, HSE06 single point with band energies (16 atoms, 54 k-points, bands at 3 k-points): 4.8 min on 16 vCPUs (AMD EPYC).", "Our DFT code, r²SCAN single point with band energies (16 atoms, 64 k-points, bands at 4 k-points): 28 s on 4 vCPUs (AMD EPYC).", "Our DFT code, r²SCAN DFPT permittivity and Born charges with their ground state (16 atoms, 36 k-points): 5.7 min on 16 vCPUs (AMD EPYC).", "Our DFT code, r²SCAN DFPT Γ-point phonons with their ground state (16 atoms, 36 k-points): 51 min on 16 vCPUs (AMD EPYC).", "pydefect, finite-size charge corrections, 5 runs: 2 s each on 4 vCPUs (Intel Xeon), summing to 10 s.", "Its runs, timed or not, include those on the perfect crystal, and any on an element, but not those behind its hull of competing phases."]}}